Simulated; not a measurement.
{"formula": "Mn5Fe3", "space_group": "Cmmm", "property": "surface energy and work function", "of": {"face": "(1 1 0)", "terminations": ["MnFe, with Fe at 1.28 Å beneath it as cut", "Fe, with Mn at 0.10 Å beneath it as cut"]}, "method": {"name": "r²SCAN on a slab", "program": "dft", "known_error": "In our r²SCAN tests on four faces of Fe and Ni, work functions were 0.25 to 1.0 eV too low, and Fe's mean surface energy matched measurement; other magnets' are untested."}, "notes": ["The slab was started in the crystal's magnetic order, and no other was tried at the face.", "The surface stress is rough: in our test on one face of a metal, it went from 0.8 to 1.9 N/m with the mesh and the thickness.", "The moments are sizes, for each element's outermost atoms, however deep those lie. Each is within a sphere whose radius is about 0.4 of its atom's shortest bond, so a change in that bond at the face changes the value by that alone.", "The cut breaks 37.4 Mn–Fe (2.61 to 2.71 Å), 16.0 Mn–Mn (2.55 to 2.71 Å) and 10.7 Fe–Fe (2.48 Å) bonds per nm², for the two new faces together.", "The slab's two sides differ, so its energy and stress are their means, and any pair of numbers is in the order of the terminations.", "The slab is bare and stoichiometric. A learned potential (PET-OMat) chose its cut and starting positions, from which r²SCAN relaxed it, with its middle held. A reconstruction may have been missed, and no other thickness was tried.", "The remaining notes are on the crystal's structure and ground state.", "r²SCAN puts the magnetic metals Cr, Fe and Co too low in energy beside many of their compounds, so one that has been made can seem unstable, most of all where that element is among its competing phases.", "r²SCAN can give a metal moments that are too large, or that the real one lacks, and can choose the wrong order.", "r²SCAN's large moments on Mn made several metals' volumes over 5% too large in our tests."], "structure": {"cell": {"a": 7.511, "b": 7.818, "c": 3.449}, "sites": [["Mn", "2a", 0, 0, 0], ["Mn", "4e", 0.25, 0.25, 0], ["Mn", "4j", 0, 0.2441, 0.5], ["Fe", "2b", 0.5, 0, 0], ["Fe", "4h", 0.2629, 0, 0.5]], "relaxed_in": "r²SCAN", "starting_structure": "a calculated one from the Alexandria database", "slab": {"atoms": 24, "thickness_A": 16.2, "surface_cell": {"a": 3.45, "b": 5.42, "gamma": 90.0}}}, "values": {"mean_surface_energy_J_per_m2": 2.16, "work_function_eV": [3.91, 3.78], "mean_tensile_surface_stress_averaged_over_directions_N_per_m": 1.0, "outer_atoms_move_out_from_slab_middle_A": [{"Mn": 0.19, "Fe": -0.01}, {"Fe": -0.17}], "moment_within_spheres_of_topmost_atoms_μB": [{"Mn": 4.03, "Fe": 3.04}, {"Mn": 4.07, "Fe": 2.85}], "their_moment_within_spheres_in_the_crystal_μB": [{"Mn": 3.12, "Fe": 2.5}, {"Mn": 3.67, "Fe": 2.36}]}, "ground_state": {"method": "r²SCAN", "program": "dft", "energy_above_hull_meV_per_atom": 71, "magnetic_order": "ferrimagnetic"}, "notes_on_the_results": {"notes": ["Another cut of this face gives 1.92 J/m², as the mean of its two sides."]}, "run_times": {"this_property": ["The learned potential PET-OMat, first guess at the structure, which DFT may not use (8 atoms): 12 s on 4 vCPUs (AMD EPYC).", "The learned potential PET-OMat, screening and relaxations of candidate slabs, 3 runs (at most 96 atoms): from 37 s (1 face) to 2.6 min (12 faces) on 16 vCPUs (AMD EPYC), summing to 3.9 min.", "r²SCAN relaxation in a fixed cell, 4 runs (spin-polarised, cell with vacuum): from 66 s (24 atoms, 55 k-points, 5 steps) to 4.0 min (48 atoms, 35 k-points, 6 steps) on 16 vCPUs (AMD EPYC), summing to 8.9 min.", "r²SCAN single point, 7 runs (spin-polarised): from 33 s (8 atoms, 1,920 k-points) to 5.0 min (48 atoms, 70 k-points, cell with vacuum) on 16 vCPUs (AMD EPYC), summing to 12 min.", "Together these used 6.7 vCPU-hours.", "These runs were for 4 cuts of its faces together."]}}